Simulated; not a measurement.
{"series": "Capture at the (+1/0) level of Sr on a cation's site, in several hosts", "what_changes": "the host", "about": "These values are gathered from the members' own records, and the series may have further members that aren't given here. A pair of members is compared in the methods that have both. The methods disagree on it if two put it in opposite orders, each by more than any stated margin, and it's otherwise too close to tell if one is within that margin. Signs are counted likewise. A percentage is null where the mean size is within the margin. Agreement between methods doesn't show that they're right.", "quantities": [{"quantity": "the level above the valence band, in eV", "methods_and_checks": ["DFT, in supercells of 120 to 224 sites, with the screened hybrid HSE06, r²SCAN with 1/ε∞ of exact exchange (DD-r²SCAN), the middle-range hybrid HISS and plain r²SCAN. Each has its own band edges and its own curves, along the line between the two charges' minima. A small v is a vacancy. HSE06's levels passed their lab check, missing 55 measured ones, mostly in Si, Ge and GaN, by 0.13 eV on average (10% of the gap), while HISS's and r²SCAN's failed it. HSE06's differences within a host missed by 0.14 eV, nearly their own mean size, its only three in oxides were about 0.4 eV too shallow, and no gate oxide or silicon nitride was checked."], "members": [{"member": "Sr_Ga in wurtzite GaN", "note": "Its own record has further notes. It's outside the gap in r²SCAN.", "DD-r²SCAN": 0.56, "HISS": 0.65, "r²SCAN": -0.09}, {"member": "Sr_Ga in β-Ga₂O₃", "note": "It lies on site 2 of Ga's 2 kinds (6 O at a mean 2.00 Å in the crystal). Its own record has further notes. It's outside the gap in r²SCAN. The search for starts, in HSE06 or r²SCAN, met a state well under its own lowest Sr_Ga(+1), at this charge or another, in which the host had rearranged further or another defect had formed. That state wasn't taken as a start. The search for starts, in HSE06 or r²SCAN, met a state well under its own lowest Sr_Ga(0), at this charge or another, in which the host had rearranged further or another defect had formed. That state wasn't taken as a start.", "DD-r²SCAN": 1.34, "r²SCAN": -0.01}, {"member": "Sr_La in hexagonal La₂O₃", "note": "Its own record has further notes. The search for starts, in HSE06 or r²SCAN, met a state well under its own lowest Sr_La(+1), at this charge or another, in which the host had rearranged further or another defect had formed. That state wasn't taken as a start. The search for starts, in HSE06 or r²SCAN, met a state well under its own lowest Sr_La(0), at this charge or another, in which the host had rearranged further or another defect had formed. That state wasn't taken as a start."}, {"member": "Sr_Zr in monoclinic ZrO₂", "note": "Its own record has further notes. Its +1 is a form that was reached from a neighbouring charge, 0.63 eV (12% of the gap) under the search's, and other members may have such a form uncounted. The search for starts, in HSE06 or r²SCAN, met a state well under its own lowest Sr_Zr(+1), at this charge or another, in which the host had rearranged further or another defect had formed. That state wasn't taken as a start.", "DD-r²SCAN": 1.14, "HISS": 1.28, "r²SCAN": 0.15}, {"member": "Sr_La in rhombohedral LaAlO₃", "note": "Its own record has further notes.", "DD-r²SCAN": 0.53, "HISS": 0.46}, {"member": "Sr_Al in wurtzite AlN", "note": "Its own record has further notes.", "DD-r²SCAN": 1.28, "HISS": 1.19, "r²SCAN": 0.29}, {"member": "Sr_Hf in Hf₀.₅Zr₀.₅O₂ in hafnia's polar orthorhombic form, with Hf and Zr in alternate (001) planes", "note": "Its own record has further notes. The search for starts, in HSE06 or r²SCAN, met a state well under its own lowest Sr_Hf(+1), at this charge or another, in which the host had rearranged further or another defect had formed. That state wasn't taken as a start.", "DD-r²SCAN": 1.08, "HISS": 1.21, "r²SCAN": 0.05}, {"member": "Sr_Hf in monoclinic HfO₂", "note": "Its own record has further notes.", "DD-r²SCAN": 1.12, "HISS": 1.15, "r²SCAN": 0.06}, {"member": "Sr_Hf in polar orthorhombic HfO₂", "note": "Its own record has further notes. The search for starts, in HSE06 or r²SCAN, met a state well under its own lowest Sr_Hf(+1), at this charge or another, in which the host had rearranged further or another defect had formed. That state wasn't taken as a start.", "DD-r²SCAN": 1.13, "HISS": 1.21, "r²SCAN": 0.08}]}, {"quantity": "the mean of the two charges' relaxation energies, in eV", "methods_and_checks": ["DFT, in supercells of 120 to 224 sites, with the screened hybrid HSE06, r²SCAN with 1/ε∞ of exact exchange (DD-r²SCAN), the middle-range hybrid HISS and plain r²SCAN. Each has its own band edges and its own curves, along the line between the two charges' minima. A small v is a vacancy. These missed their lab check: 20 in HSE06, mostly in GaN, were too large by 0.17 eV on average (53% of their mean), as an offset and not a factor, though changes within a host were good to 28%."], "members": [{"member": "Sr_Ga in wurtzite GaN", "note": "Its own record has further notes. HSE06's and r²SCAN's rest on an extended curve.", "DD-r²SCAN": 0.62, "HISS": 0.73, "r²SCAN": 0.28}, {"member": "Sr_Ga in β-Ga₂O₃", "note": "It lies on site 2 of Ga's 2 kinds (6 O at a mean 2.00 Å in the crystal). Its own record has further notes. HSE06's and r²SCAN's rest on an extended curve.", "DD-r²SCAN": 1.3, "r²SCAN": 0.62}, {"member": "Sr_La in hexagonal La₂O₃", "note": "Its own record has further notes. HSE06's and DD-r²SCAN's rest on an extended curve.", "DD-r²SCAN": 1.1, "HISS": 1.14}, {"member": "Sr_Zr in monoclinic ZrO₂", "note": "Its own record has further notes. Its +1 is a form that was reached from a neighbouring charge, 0.63 eV (12% of the gap) under the search's, and other members may have such a form uncounted. HSE06's, DD-r²SCAN's and r²SCAN's rest on an extended curve.", "DD-r²SCAN": 1.39, "HISS": 1.53}, {"member": "Sr_La in rhombohedral LaAlO₃", "note": "Its own record has further notes. DD-r²SCAN's and HISS's rest on an extended curve.", "DD-r²SCAN": 1.01, "HISS": 1.21}, {"member": "Sr_Al in wurtzite AlN", "note": "Its own record has further notes.", "DD-r²SCAN": 0.85, "r²SCAN": 0.43}, {"member": "Sr_Hf in Hf₀.₅Zr₀.₅O₂ in hafnia's polar orthorhombic form, with Hf and Zr in alternate (001) planes", "note": "Its own record has further notes. HSE06's, DD-r²SCAN's and r²SCAN's rest on an extended curve.", "DD-r²SCAN": 1.37, "HISS": 1.47}, {"member": "Sr_Hf in monoclinic HfO₂", "note": "Its own record has further notes. HSE06's, DD-r²SCAN's and r²SCAN's rest on an extended curve.", "DD-r²SCAN": 1.38, "HISS": 1.45}, {"member": "Sr_Hf in polar orthorhombic HfO₂", "note": "Its own record has further notes. HSE06's, DD-r²SCAN's and r²SCAN's rest on an extended curve.", "DD-r²SCAN": 1.36, "HISS": 1.44}]}, {"quantity": "the classical barrier to capturing an electron, in eV, where the level is in the gap and the curves give one under 2.5", "methods_and_checks": ["DFT, in supercells of 120 to 224 sites, with the screened hybrid HSE06, r²SCAN with 1/ε∞ of exact exchange (DD-r²SCAN), the middle-range hybrid HISS and plain r²SCAN. Each has its own band edges and its own curves, along the line between the two charges' minima. A small v is a vacancy. These missed their lab check: half of 16 in HSE06 were 0.12 to 2.3 eV where the measured activation energy is under 0.09, so a high one doesn't show that the real capture is slow."], "members": [{"member": "Sr_Ga in wurtzite GaN", "note": "Its own record has further notes. HSE06's is 2.2 to over 2.5, by where the extension begins. DD-r²SCAN's and HISS's rest on an extended curve. In HSE06 the range of the electron's barrier includes an extension from a point at which two orbitals seem to mix, which tends to be too high."}, {"member": "Sr_Ga in β-Ga₂O₃", "note": "It lies on site 2 of Ga's 2 kinds (6 O at a mean 2.00 Å in the crystal). Its own record has further notes. HSE06's and DD-r²SCAN's rest on an extended curve."}, {"member": "Sr_La in hexagonal La₂O₃", "note": "Its own record has further notes. HSE06's is over 2.5."}, {"member": "Sr_Zr in monoclinic ZrO₂", "note": "Its own record has further notes. Its +1 is a form that was reached from a neighbouring charge, 0.63 eV (12% of the gap) under the search's, and other members may have such a form uncounted."}, {"member": "Sr_La in rhombohedral LaAlO₃", "note": "Its own record has further notes."}, {"member": "Sr_Al in wurtzite AlN", "note": "Its own record has further notes. HSE06's is not found, as the level stops moving. In HSE06 the carrier moves to other atoms on the way to the conduction band, and the curves follow it."}, {"member": "Sr_Hf in Hf₀.₅Zr₀.₅O₂ in hafnia's polar orthorhombic form, with Hf and Zr in alternate (001) planes", "note": "Its own record has further notes."}, {"member": "Sr_Hf in monoclinic HfO₂", "note": "Its own record has further notes. r²SCAN's rests on an extended curve."}, {"member": "Sr_Hf in polar orthorhombic HfO₂", "note": "Its own record has further notes. r²SCAN's rests on an extended curve."}]}, {"quantity": "the classical barrier to capturing a hole, in eV, where the level is in the gap and the curves give one under 2.5", "methods_and_checks": ["DFT, in supercells of 120 to 224 sites, with the screened hybrid HSE06, r²SCAN with 1/ε∞ of exact exchange (DD-r²SCAN), the middle-range hybrid HISS and plain r²SCAN. Each has its own band edges and its own curves, along the line between the two charges' minima. A small v is a vacancy. These missed their lab check: half of 16 in HSE06 were 0.12 to 2.3 eV where the measured activation energy is under 0.09, so a high one doesn't show that the real capture is slow."], "members": [{"member": "Sr_Ga in wurtzite GaN", "note": "Its own record has further notes. DD-r²SCAN's rests on an extended curve.", "DD-r²SCAN": 0.0, "HISS": 0.0}, {"member": "Sr_Ga in β-Ga₂O₃", "note": "It lies on site 2 of Ga's 2 kinds (6 O at a mean 2.00 Å in the crystal). Its own record has further notes. HSE06's and DD-r²SCAN's rest on an extended curve.", "DD-r²SCAN": 0.01}, {"member": "Sr_La in hexagonal La₂O₃", "note": "Its own record has further notes. HSE06's and DD-r²SCAN's rest on an extended curve.", "DD-r²SCAN": 0.01, "HISS": 0.01}, {"member": "Sr_Zr in monoclinic ZrO₂", "note": "Its own record has further notes. Its +1 is a form that was reached from a neighbouring charge, 0.63 eV (12% of the gap) under the search's, and other members may have such a form uncounted. HSE06's, DD-r²SCAN's and r²SCAN's rest on an extended curve.", "DD-r²SCAN": 0.01, "HISS": 0.01}, {"member": "Sr_La in rhombohedral LaAlO₃", "note": "Its own record has further notes. DD-r²SCAN's and HISS's rest on an extended curve.", "DD-r²SCAN": 0.04}, {"member": "Sr_Al in wurtzite AlN", "note": "Its own record has further notes. HSE06's, DD-r²SCAN's and HISS's rest on an extended curve.", "DD-r²SCAN": 0.07, "HISS": 0.02, "r²SCAN": 0.01}, {"member": "Sr_Hf in Hf₀.₅Zr₀.₅O₂ in hafnia's polar orthorhombic form, with Hf and Zr in alternate (001) planes", "note": "Its own record has further notes. HSE06's, DD-r²SCAN's and r²SCAN's rest on an extended curve.", "DD-r²SCAN": 0.01, "HISS": 0.01}, {"member": "Sr_Hf in monoclinic HfO₂", "note": "Its own record has further notes. HSE06's, DD-r²SCAN's and r²SCAN's rest on an extended curve.", "DD-r²SCAN": 0.01, "HISS": 0.01}, {"member": "Sr_Hf in polar orthorhombic HfO₂", "note": "Its own record has further notes. HSE06's, DD-r²SCAN's and r²SCAN's rest on an extended curve.", "DD-r²SCAN": 0.0, "HISS": 0.01}]}]}